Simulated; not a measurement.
{"formula": "Nb12Sn3As", "space_group": "Pmmm", "property": "optical response and colour of a metal", "method": {"name": "r²SCAN", "program": "dft", "known_error": "In our tests on 21 metals, its reflectance near 633 nm missed the measured one by 4 percentage points in the median, but by 19 to 28 in copper, TiN and AuAl₂, and in an earlier test by 38 in VN."}, "notes": ["The spectrum is that of independent particles, without local fields or spin–orbit coupling. The free electrons' damping isn't calculated, but taken as 0.1 eV. The transitions between bands are smeared by 0.1 eV, and their lifetimes, which would smooth peaks and dips, are left out.", "A reflectance is a flat surface's at normal incidence, and the colour is that of its mirror reflection in daylight. They and ε are means over polarisations. The film is free-standing and has that mean ε, and the sunlight is AM1.5G. The sphere is far smaller than the wavelength, and a value for a range is a mean over photon energy.", "The lowest plasmon is taken as the first energy at which ε₁ rises through zero with an ε₂ under 2, or under 5 if that zero is sharp. The strongest peak of energy loss can lie far higher. Over 8 eV ε₁ often grazes zero, so the plasmon can be many eV wide, and another zero could have counted. Its energy hasn't been tested against measurement."], "values": {"unscreened_plasma_energy_of_free_electrons_eV": 2.81, "least_unscreened_plasma_energy_over_polarisations_eV": 2.74, "polarisation_of_plasmon_and_onset": "none, as they are those of the mean ε", "lowest_plasmon_eV": 19.52, "interband_onset_eV": null, "reflectance_percent": {"450 nm": 54, "550 nm": 57, "633 nm": 57, "650 nm": 57}, "permittivity_at_633_nm": {"ε1": 2.9, "ε2": 27}, "interband_ε2": {"0.5 eV": 85, "0.75 eV": 53, "1 eV": 38, "1.25 eV": 39, "1.5 eV": 36, "2 eV": 27, "3 eV": 21, "5 eV": 9.4}, "colour_CIELAB": {"L*": 80, "a*": -1, "b*": 2, "C*": 2}, "sunlight_absorbed_by_an_opaque_piece_percent": 40, "daylight_through_a_10_nm_film_percent": 17, "width_of_hyperbolic_range_eV": 0.0, "absorption_of_a_small_sphere_in_water_um2_per_um3": {"400 to 700 nm": 11, "700 to 1350 nm": 4.0}, "mean_interband_ε2_from_800_to_2500_nm": 46}, "structure": {"cell": {"a": 5.262, "b": 5.244, "c": 10.556}, "sites": [["Nb", "2m", 0, 0.2474, 0], ["Nb", "2n", 0, 0.2556, 0.5], ["Nb", "2s", 0.5, 0, 0.1264], ["Nb", "2s", 0.5, 0, 0.3787], ["Nb", "4x", 0.2566, 0.5, 0.2579], ["Sn", "1f", 0.5, 0.5, 0], ["Sn", "2q", 0, 0, 0.2502], ["As", "1h", 0.5, 0.5, 0.5]], "relaxed_in": "r²SCAN", "starting_structure": "a guess, made by putting other elements into a known structure and scaling its cell"}, "ground_state": {"method": "r²SCAN", "program": "dft", "energy_above_hull_meV_per_atom": 26, "magnetic_order": "none"}, "notes_on_the_results": {"notes": ["The free electrons' plasma energy is 2.81 eV (2.8 along a, 2.9 along b and 2.7 along c). The mean ε₁ first rises through zero at 0.98 eV, but with an ε₂ of 40 that is too damped to count as a plasmon. The lowest zero that is sharp, or has little loss, is the plasmon at 19.52 eV.", "The mean ε₂ of the transitions between bands is already over 1 at 0.3 eV, the lowest energy that is looked at, so no onset is given. A clear window, in which it stays under 1 just above the plasmon, is looked for only where the plasmon lies under 5 eV.", "At 633 nm, depending on the polarisation, it reflects 57% along a, 58% along b and 56% along c, a contrast of 2 points.", "The absorption of a small sphere of it in water has no strong, clear peak between 0.5 and 5 eV, but rises to 57 μm² per μm³ by 5 eV. The sphere's plasmon needs ε₁ near −3.5 and a small ε₂.", "From 2.34 eV to 2.85 eV, ε₁ is negative for one polarisation and positive for another, and that is the widest of several such stretches. But to count as hyperbolic it has to be larger in size than ε₂ in both, and no such range is 0.05 eV wide. Within that stretch it comes nearest at 2.64 eV, where ε is 0.18 + 21i along a, −1.2 + 23i along b and 1.2 + 21i along c."]}, "run_times": {"this_property": ["r²SCAN single point with independent-particle optics (16 atoms, 196 k-points, 98-point k-mesh for the optics, 253 bands, k·p interpolation between the k-points): 7.1 min on 4 vCPUs (Intel Xeon)."]}}